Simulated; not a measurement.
{"formula": "V4ZnInC2", "space_group": "P-6m2", "property": "Bader charges", "method": {"name": "r²SCAN, with Bader's analysis of the density", "program": "our DFT code", "known_error": "In our tests on over 100 crystals, our DFT code's and VASP's mean charges of an element differed by 0.01 e in the median, and by about 0.3 e at most, in perchlorates, where our DFT code's match a calculation with all the electrons."}, "notes": ["A Bader charge is not an oxidation state: in a salt it's usually smaller, and in an alloy it also counts how the atoms share the space.", "Our own script averages the atoms' charges, and gives any maximum of the density on a bond between two like atoms of a non-metal or metalloid to those atoms.", "Electrons between the atoms, as in an electride, count as an atom's unless the density has a maximum there."], "structure": {"cell": {"a": 2.957, "c": 13.242}, "sites": [["V", "2g", 0, 0, 0.3224], ["V", "2h", "1/3", "2/3", 0.1614], ["Zn", "1a", 0, 0, 0], ["In", "1d", "1/3", "2/3", 0.5], ["C", "2i", "2/3", "1/3", 0.241]], "relaxed_in": "r²SCAN", "starting_structure": "a calculated one from the Open Quantum Materials Database"}, "values": {"mean_charges_e": {"V": 1.2, "Zn": -0.57, "In": -0.52, "C": -1.84}, "mean_basin_volumes_Å3": {"V": 9.9, "Zn": 17.8, "In": 21.1, "C": 10.9}}, "ground_state": {"method": "r²SCAN", "program": "our DFT code", "energy_above_hull_meV_per_atom": 9, "magnetic_order": "none"}, "run_times": {"this_property": ["Our DFT code, r²SCAN single point with Bader charges (8 atoms, 1,156 k-points): 26 s on 4 vCPUs (AMD EPYC)."]}}